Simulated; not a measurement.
{"formula": "In2SnTeO8", "space_group": "Cmmm", "property": "Bader charges", "method": {"name": "r²SCAN, with Bader's analysis of the density", "program": "our DFT code", "known_error": "In our tests on over 100 crystals, our DFT code's and VASP's mean charges of an element differed by 0.01 e in the median, and by about 0.3 e at most, in perchlorates, where our DFT code's match a calculation with all the electrons."}, "notes": ["A Bader charge is not an oxidation state: in a salt it's usually smaller, and in an alloy it also counts how the atoms share the space.", "Our own script averages the atoms' charges, and gives any maximum of the density on a bond between two like atoms of a non-metal or metalloid to those atoms.", "The values leave out spin–orbit coupling.", "The remaining notes are on the crystal's structure and ground state.", "The gap of an oxide of Zn, Cd, In or tetravalent Sn in r²SCAN is often half the real one."], "structure": {"cell": {"a": 6.654, "b": 6.955, "c": 6.425}, "sites": [["In", "4k", 0, 0, 0.2501], ["Sn", "2b", 0.5, 0, 0], ["Te", "2c", 0.5, 0, 0.5], ["O", "4g", 0.2028, 0, 0], ["O", "4h", 0.2121, 0, 0.5], ["O", "8n", 0, 0.3172, 0.2696]], "relaxed_in": "r²SCAN", "starting_structure": "a calculated one from the Alexandria database"}, "values": {"mean_charges_e": {"In": 2.05, "Sn": 2.59, "Te": 3.45, "O": -1.27}, "mean_basin_volumes_Å3": {"In": 11.3, "Sn": 10.5, "Te": 8.7, "O": 13.4}}, "ground_state": {"method": "r²SCAN", "program": "our DFT code", "energy_above_hull_meV_per_atom": 49, "magnetic_order": "none"}, "run_times": {"this_property": ["Our DFT code, r²SCAN single point with Bader charges (12 atoms, 256 k-points): 22 s on 4 vCPUs (AMD EPYC)."]}}